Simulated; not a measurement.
{"formula": "CsAgCu2Cl4", "space_group": "I222", "property": "Bader charges", "method": {"name": "r²SCAN+rVV10, with Bader's analysis of the density", "program": "our DFT code", "known_error": "In our tests on over 100 crystals, our DFT code's and VASP's mean charges of an element differed by 0.01 e in the median, and by about 0.3 e at most, in perchlorates, where our DFT code's match a calculation with all the electrons."}, "notes": ["A Bader charge is not an oxidation state: in a salt it's usually smaller, and in an alloy it also counts how the atoms share the space.", "Our own script averages the atoms' charges, and gives any maximum of the density on a bond between two like atoms of a non-metal or metalloid to those atoms.", "The remaining notes are on the crystal's structure and ground state.", "r²SCAN binds monovalent Cu in halides too weakly against divalent Cu and the metal, by 0.3 to 0.5 eV for each Cu atom in our tests against measurement. So it makes the real CuCl, CuBr and CuI unstable, and halides with less Cu too stable.", "r²SCAN+rVV10 puts Cu's and Ag's filled d levels too high, so such a compound's gap is typically 1 to 2 eV too narrow, and can close."], "values": {"mean_charges_e": {"Cs": 0.86, "Ag": 0.57, "Cu": 0.54, "Cl": -0.63}, "mean_basin_volumes_Å3": {"Cs": 35.5, "Ag": 22.7, "Cu": 17.9, "Cl": 29.5}}, "structure": {"cell": {"a": 6.465, "b": 8.04, "c": 8.448}, "sites": [["Cs", "2a", 0, 0, 0], ["Ag", "2c", 0, 0, 0.5], ["Cu", "4j", 0, 0.5, 0.154], ["Cl", "8k", 0.2484, 0.3287, 0.823]], "relaxed_in": "r²SCAN+rVV10", "starting_structure": "a calculated one from the Alexandria database"}, "ground_state": {"method": "r²SCAN+rVV10", "program": "our DFT code", "energy_above_hull_meV_per_atom": 60, "magnetic_order": "none"}, "notes_on_the_results": {"notes": ["The basins leave out 3% of the cell, where the density is under 0.001 electrons per bohr³."]}, "run_times": {"this_property": ["Our DFT code, r²SCAN+rVV10 single point with Bader charges (8 atoms, 192 k-points): 43 s on 4 vCPUs (Intel Xeon)."]}}